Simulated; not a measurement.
{"formula": "BaSr7Ca4", "space_group": "Cm", "property": "relaxed structure and formation energy", "method": {"name": "r²SCAN", "program": "dft", "known_error": "On alloys and other crystals with few anions or none in our tests, it missed measured formation enthalpies by 0.05 eV per atom and volumes by 1.5% on average. Its competing phases and elements may have used any of our builds. Put on one zero, their energies agreed within 0.13 meV per atom in nine of ten, but about one magnetic run in fifty ended in another state."}, "notes": ["A learned potential took the relaxation's first steps, and DFT finished it. No distortion of lower symmetry was looked for, except any that an order of spins or orbitals brings, so the crystal may be unstable against one.", "The states at the Fermi level are averaged over about 0.1 eV.", "A label such as Sr1 counts that element's sites, in the structure's order."], "structure": {"cell": {"a": 22.925, "b": 4.042, "c": 14.137, "beta": 104.25}, "sites": [["Ba", "2a", 0, 0, 0], ["Sr", "2a", 0.0373, 0, 0.7341], ["Sr", "2a", 0.1433, 0, 0.2419], ["Sr", "2a", 0.3318, 0, 0.0009], ["Sr", "2a", 0.4706, 0, 0.2563], ["Sr", "2a", 0.6672, 0, 0.9763], ["Sr", "2a", 0.741, 0, 0.4928], ["Sr", "2a", 0.8648, 0, 0.7423], ["Ca", "2a", 0.0777, 0, 0.4872], ["Ca", "2a", 0.2069, 0, 0.734], ["Ca", "2a", 0.412, 0, 0.501], ["Ca", "2a", 0.808, 0, 0.2521]], "relaxed_in": "r²SCAN", "before_relaxation": {"source": "a calculated one from the Alexandria database", "space_group": "Cm", "cell": {"a": 22.347, "b": 4.047, "c": 14.005, "beta": 103.59}, "sites": [["Ba", "2a", 0, 0, 0], ["Sr", "2a", 0.038, 0, 0.7329], ["Sr", "2a", 0.1475, 0, 0.239], ["Sr", "2a", 0.3315, 0, 0.0025], ["Sr", "2a", 0.4747, 0, 0.257], ["Sr", "2a", 0.6658, 0, 0.9717], ["Sr", "2a", 0.7429, 0, 0.4915], ["Sr", "2a", 0.8651, 0, 0.7463], ["Ca", "2a", 0.0789, 0, 0.4854], ["Ca", "2a", 0.2086, 0, 0.7323], ["Ca", "2a", 0.4143, 0, 0.5041], ["Ca", "2a", 0.8133, 0, 0.2543]]}}, "values": {"formation_energy_eV_per_atom": null, "cohesive_energy_eV_per_atom": 1.88, "band_gap_eV": 0.0, "states_at_fermi_level_per_eV_per_atom": 0.57, "unenhanced_sommerfeld_coefficient_mJ_per_K2_per_mol_of_atoms": 1.35, "density_g_per_cm3": 2.38, "volume_Å3_per_atom": 52.9, "magnetic_order": "ferrimagnetic", "kind_of_order_is_decided_in_this_method": true, "net_moment_μB_per_formula_unit": 0.04, "dimensions_of_bonding": 3, "is_polar": true, "nearest_neighbours_Å": {"Sr–Ca": 3.83, "Sr–Sr": 3.95, "Ca–Ca": 3.98, "Ba–Ba": 4.04}, "neighbours": {"Ba": "2 Ba at 4.04 Å and 9 Sr at 4.06 to 4.42 Å", "Sr1": "4 Ca (1 at 3.83, 1 at 3.89 and 2 at 4.31 Å), 5 Sr (1 at 3.98, 2 at 4.04 and 2 at 4.43 Å) and 1 Ba at 4.06 Å", "Sr2": "8 Sr at 4.04 to 4.49 Å, 3 Ca (1 at 4.10 and 2 at 4.25 Å) and 1 Ba at 4.12 Å [anticuboctahedron]", "Sr3": "7 Sr at 4.04 to 4.40 Å, 3 Ca (1 at 4.14 and 2 at 4.24 Å) and 2 Ba at 4.36 Å [cuboctahedron]", "Sr4": "5 Ca (1 at 4.01, 2 at 4.10 and 2 at 4.23 Å), 5 Sr (2 at 4.04, 1 at 4.18 and 2 at 4.49 Å) and 2 Ba at 4.34 Å [anticuboctahedron]", "Sr5": "8 Sr at 4.04 to 4.43 Å, 3 Ca (2 at 4.26 and 1 at 4.41 Å) and 2 Ba at 4.42 Å", "Sr6": "5 Sr (1 at 3.95, 2 at 4.04 and 2 at 4.22 Å) and 7 Ca at 4.06 to 4.39 Å [anticuboctahedron]", "Sr7": "6 Sr at 3.95 to 4.40 Å, 4 Ca (2 at 4.12 and 2 at 4.33 Å) and 1 Ba at 4.16 Å", "Ca1": "6 Sr (1 at 3.83, 3 at 4.10 and 2 at 4.24 Å) and 5 Ca (1 at 3.98, 2 at 4.04 and 2 at 4.35 Å)", "Ca2": "8 Sr at 3.89 to 4.26 Å and 3 Ca (1 at 3.98 and 2 at 4.04 Å)", "Ca3": "7 Sr at 4.01 to 4.39 Å and 6 Ca (2 at 4.04, 2 at 4.25 and 2 at 4.35 Å)", "Ca4": "4 Ca (2 at 4.04 and 2 at 4.25 Å) and 8 Sr at 4.06 to 4.41 Å [anticuboctahedron]"}, "energy_above_hull_meV_per_atom": null}, "notes_on_the_results": {"notes": ["The energy above the hull has no value, since the competing phases weren't searched for spins that no one atom holds, which could lower them too. Nor were the elements, so the formation energy, which such spins could change by much of its size, has no value either.", "The spin density's absolute value adds up to 6.48 μB per formula unit, and the moments within atomic spheres, without their signs, to 0.18. Before it's relaxed, this state lies 33 meV per atom below the one without spin. DFT often gives a metal weak moments that the real one lacks, so this one's may not be real."]}, "run_times": {"relaxation_and_ground_state": ["The learned potential PET-MAD, first guess at the structure, which DFT may not use (12 atoms): 10 s on 4 vCPUs (AMD EPYC).", "r²SCAN single point, 2 runs (12 atoms): 24 s (60 k-points, light settings) and 4.2 min (20 k-points, spin-polarised) on 4 vCPUs (AMD EPYC).", "r²SCAN single point (12 atoms, 60 k-points, spin-polarised, light settings): 2.0 min on 16 vCPUs (AMD EPYC).", "r²SCAN relaxation, 2 runs (12 atoms): 48 s (144 k-points, 5 steps) and 4.0 min (81 k-points, spin-polarised, 6 steps) on 16 vCPUs (AMD EPYC).", "r²SCAN single point, 17 runs: from 37 s (12 atoms, 40 k-points, light settings) to 23 min (12 atoms, 144 k-points, spin-polarised) on 4 vCPUs (Intel Xeon), summing to 3.0 h.", "r²SCAN relaxation (12 atoms, 81 k-points, spin-polarised, 6 steps): 34 min on 4 vCPUs (Intel Xeon).", "r²SCAN relaxation (12 atoms, 144 k-points, spin-polarised, 3 steps): 9.8 min on 16 vCPUs (Intel Xeon).", "r²SCAN single point with band energies (12 atoms, 144 k-points, bands at 130 k-points, spin-polarised): 5.7 min on 16 vCPUs (Intel Xeon).", "Together these used 20 vCPU-hours."]}}